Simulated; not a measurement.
{"formula": "LaAuGe3", "space_group": "I4mm", "property": "Bader charges", "method": {"name": "r²SCAN, with Bader's analysis of the density", "program": "our DFT code", "known_error": "In our tests on over 100 crystals, our DFT code's and VASP's mean charges of an element differed by 0.01 e in the median, and by about 0.3 e at most, in perchlorates, where our DFT code's match a calculation with all the electrons."}, "notes": ["A Bader charge is not an oxidation state: in a salt it's usually smaller, and in an alloy it also counts how the atoms share the space.", "Our own script averages the atoms' charges, and gives any maximum of the density on a bond between two like atoms of a non-metal or metalloid to those atoms.", "Electrons between the atoms, as in an electride, count as an atom's unless the density has a maximum there.", "The values leave out spin–orbit coupling."], "values": {"mean_charges_e": {"La": 1.61, "Au": -0.93, "Ge": -0.23}, "mean_basin_volumes_Å3": {"La": 22.9, "Au": 24.2, "Ge": 19.8}}, "structure": {"cell": {"a": 4.722, "c": 9.553}, "sites": [["La", "2a", 0, 0, 0], ["Au", "2a", 0, 0, 0.3675], ["Ge", "2a", 0, 0, 0.632], ["Ge", "4b", 0, 0.5, 0.2487]], "relaxed_in": "r²SCAN", "starting_structure": "a calculated one from the Alexandria database"}, "ground_state": {"method": "r²SCAN", "program": "our DFT code", "energy_above_hull_meV_per_atom": 102, "magnetic_order": "none"}, "run_times": {"this_property": ["Our DFT code, r²SCAN single point with Bader charges (5 atoms, 864 k-points): 22 s on 4 vCPUs (AMD EPYC)."]}}